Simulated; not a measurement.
{"formula": "SrIr2SiAs", "space_group": "I4mm", "property": "Mössbauer parameters", "of": {"nucleus": "193Ir"}, "method": {"name": "r²SCAN", "program": "dft", "known_error": "These runs use's own PAW data, which differ from the ground state's."}, "notes": ["Spin–orbit coupling is left out, which can move the gradients at and beside Ir. In our tests it moved some heavy elements' by next to nothing, and Bi's in Bi₂Se₃ by over half."], "values": {"sites": {"Ir": {"isomer_shift_mm_per_s": -0.65, "quadrupole_splitting_mm_per_s": 0.92, "Vzz_1e21_V_per_m2": 5.92, "asymmetry": 0.17, "Vzz_axis": "at right angles to c"}}}, "structure": {"cell": {"a": 4.126, "c": 10.864}, "sites": [["Sr", "2a", 0, 0, 0], ["Ir", "4b", 0, 0.5, 0.2461], ["Si", "2a", 0, 0, 0.6388], ["As", "2a", 0, 0, 0.3761]], "relaxed_in": "r²SCAN", "starting_structure": "a calculated one from the Open Quantum Materials Database"}, "ground_state": {"method": "r²SCAN", "program": "dft", "energy_above_hull_meV_per_atom": 53, "magnetic_order": "none"}, "notes_on_the_results": {"notes": ["The parameters are for atoms at rest. Velocities are for the γ ray of 73 keV. The splitting has the sign of eQVzz, for the ground level's tabulated quadrupole moment Q of +751 mb (Stone, IAEA, INDC(NDS)-0833, 2021).", "By Löwdin's projections in the DFT code, Ir's d orbitals hold 8.10 electrons, and dxy + dx²−y² − (dxz + dyz)/2 − dz² is +0.12, with z along the axis of Vzz. These counts move charge from anions to cations, so they compare only between sites with like neighbours, and to about 0.03 electron. A positive imbalance makes Vzz more positive, but uneven p orbitals, which aren't counted, often outweigh it.", "The isomer shift is against Ir metal, from the density at the nucleus by a straight line that is fitted to the measured shifts of 7 sites. So few sites make the known error itself unsure, and five of them are complex ions, which we calculated in salts of our own choice."]}, "run_times": {"this_property": ["r²SCAN single point with electric field gradients (5 atoms, 4,608 k-points): 44 s on 4 vCPUs (Intel Xeon).", "r²SCAN single point with electric field gradients on a coarser k-mesh as a check (5 atoms, 2,048 k-points): 38 s on 4 vCPUs (Intel Xeon).", "r²SCAN single point (5 atoms, 972 k-points): 10 s on 4 vCPUs (AMD EPYC).", "Together these used 6.1 vCPU-minutes."]}}